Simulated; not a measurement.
{"formula": "VRh", "space_group": "P4/mmm", "property": "plasma frequency and Fermi velocity", "method": {"name": "r²SCAN", "program": "The DFT code and BoltzTraP2 26.3.1", "known_error": "In our tests on 28 metals, its plasma frequencies missed the measured ones by 13% in the median and were mostly too high, most of all in the magnets Fe and FeSn, at 1.7 and 2.6 times the measured."}, "notes": ["BoltzTraP2 interpolated the bands from 630 irreducible k-points. The sums over the Fermi surface are at 300 K, without spin–orbit coupling. The plasma frequency is Drude's, unscreened. All electrons are taken to have one mean free path λ, which isn't calculated. Correlations that make electrons heavier are left out.", "The remaining notes are on the crystal's structure and ground state.", "A real form can lie above another if it is made at high pressure or temperature. DFT can also misrank two forms, as r²SCAN puts rutile above anatase, and hcp Co above bcc."], "values": {"plasma_frequency_eV": 7.07, "rms_fermi_velocity_1e5_m_per_s": 4.93, "resistivity_times_mean_free_path_1e-16_ohm_m2": 5.24, "lowest_plasma_frequency_eV": 7.04, "highest_plasma_frequency_eV": 7.08, "resistivity_times_mean_free_path_along_best_axis_1e-16_ohm_m2": 5.04, "resistivity_times_mean_free_path_along_worst_axis_1e-16_ohm_m2": 5.72}, "structure": {"cell": {"a": 2.718, "c": 3.628}, "sites": [["V", "1a", 0, 0, 0], ["Rh", "1d", 0.5, 0.5, 0.5]], "relaxed_in": "r²SCAN", "starting_structure": "a measured one from the Crystallography Open Database"}, "ground_state": {"method": "r²SCAN", "program": "dft", "energy_above_hull_meV_per_atom": 43, "magnetic_order": "none"}, "notes_on_the_results": {"notes": ["The plasma frequency is 7.08 eV in the ab plane and 7.04 along c, with a root mean square of 7.07.", "The resistivity times λ is 5.04 × 10⁻¹⁶ Ω m² in the ab plane and 5.72 along c, with a harmonic mean of 5.24.", "The remaining notes are on the crystal's structure and ground state.", "The crystal lies 43 meV per atom above another structure of this formula, one from the Materials Project in space group Cmmm."]}, "run_times": {"this_property": ["r²SCAN single point with band energies, 3 runs (2 atoms, 1,568 k-points): from 4 s (bands at 245 k-points) to 5 s (bands at 630 k-points) on 4 vCPUs (AMD EPYC), summing to 13 s.", "BoltzTraP2, band interpolation and Boltzmann transport, 2 runs (2 atoms, 4 bands): 12 s (630 irreducible k-points) and 13 s (245 irreducible k-points) on 4 vCPUs (AMD EPYC).", "Together these used 2.5 vCPU-minutes."]}}